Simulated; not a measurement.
{"formula": "Mg7Pt2Au2", "space_group": "Imm2", "property": "relaxed structure and formation energy", "method": {"name": "r²SCAN", "program": "our DFT code", "known_error": "On alloys and other crystals with few anions or none in our tests, it missed measured formation enthalpies by 0.05 eV per atom and volumes by 1.5% on average. Its competing phases and elements may have used any of our builds. Put on one zero, their energies agreed within 0.13 meV per atom in nine of ten, but about one magnetic run in fifty ended in another state."}, "notes": ["A learned potential took the relaxation's first steps, and DFT finished it. No distortion of lower symmetry was looked for, except any that an order of spins or orbitals brings, so the crystal may be unstable against one.", "The values with spin–orbit coupling rest on a further run, with no atom moved. All the others leave it out. In our tests on six compounds, our DFT code and VASP differed by 0.01 eV per atom on average in the coupling's effect on the formation energy.", "The hull is built from a list of measured and predicted phases of these elements, in the same method. Most of those were relaxed by a learned potential and then loosely by DFT, which in a few left the potential's cell as it was.", "In our tests the cohesive energies of 22 transition metals missed by 0.4 eV per atom on average, and a compound carries its elements' errors in proportion.", "The states at the Fermi level are averaged over about 0.1 eV.", "A label such as Mg1 counts that element's sites, in the structure's order.", "The formation energy is relative to hcp Mg, fcc Pt and fcc Au.", "Our list of phases has no other structure of this formula, so none was compared."], "structure": {"cell": {"a": 4.273, "b": 12.548, "c": 7.457}, "sites": [["Mg", "2a", 0, 0, 0], ["Mg", "4d", 0, 0.1399, 0.3566], ["Mg", "4d", 0, 0.3282, 0.5833], ["Mg", "4d", 0, 0.358, 0.1609], ["Pt", "4d", 0, 0.2082, 0.8835], ["Au", "2a", 0, 0, 0.6379], ["Au", "2b", 0, 0.5, 0.8027]], "relaxed_in": "r²SCAN", "before_relaxation": {"source": "a calculated one from the Alexandria database", "space_group": "Imm2", "cell": {"a": 4.314, "b": 12.713, "c": 7.462}, "sites": [["Mg", "2a", 0, 0, 0], ["Mg", "4d", 0, 0.1418, 0.3561], ["Mg", "4d", 0, 0.3296, 0.5822], ["Mg", "4d", 0, 0.3574, 0.1616], ["Pt", "4d", 0, 0.2083, 0.8824], ["Au", "2a", 0, 0, 0.6363], ["Au", "2b", 0, 0.5, 0.8071]]}}, "values": {"formation_energy_eV_per_atom": -0.641, "energy_above_hull_meV_per_atom": 14, "cohesive_energy_eV_per_atom": 3.39, "band_gap_eV": 0.0, "states_at_fermi_level_per_eV_per_atom": 0.3, "unenhanced_sommerfeld_coefficient_mJ_per_K2_per_mol_of_atoms": 0.71, "density_g_per_cm3": 7.93, "volume_Å3_per_atom": 18.17, "magnetic_order": "none", "formation_energy_with_spin_orbit_eV_per_atom": -0.631, "band_gap_with_spin_orbit_eV": 0.0, "states_at_fermi_level_with_spin_orbit_per_eV_per_atom": 0.3, "dimensions_of_bonding": 3, "is_polar": true, "nearest_neighbours_Å": {"Mg–Pt": 2.64, "Mg–Au": 2.7}, "neighbours": {"Mg1": "3 Au (1 at 2.70 and 2 at 3.11 Å), 2 Pt at 2.75 Å and 6 Mg (4 at 3.10 and 2 at 3.19 Å)", "Mg2": "3 Au (1 at 2.74 and 2 at 2.79 Å), 2 Pt at 2.87 Å and 7 Mg at 2.90 to 3.19 Å", "Mg3": "3 Pt (2 at 2.64 and 1 at 2.70 Å), 1 Au at 2.71 Å and 8 Mg at 2.90 to 3.22 Å", "Mg4": "3 Au (2 at 2.79 and 1 at 3.21 Å), 3 Pt (1 at 2.80 and 2 at 2.83 Å) and 6 Mg at 3.10 to 3.22 Å", "Pt": "9 Mg at 2.64 to 2.87 Å and 1 Au at 3.19 Å", "Au1": "7 Mg (1 at 2.70, 2 at 2.74 and 4 at 2.79 Å), 2 Pt at 3.19 Å and 2 Au at 3.29 Å", "Au2": "10 Mg at 2.71 to 3.21 Å and 2 Au at 3.29 Å"}, "lowest_mixture_of_other_formulas": [{"formula": "Mg5Au3", "space_group": "I4/mcm", "share_of_atoms": 0.485, "formation_energy_eV_per_atom": -0.542, "structure_is_from": "Alexandria"}, {"formula": "Mg2Pt", "space_group": "I4/mcm", "share_of_atoms": 0.364, "formation_energy_eV_per_atom": -0.739, "structure_is_from": "the Materials Project"}, {"formula": "Mg3Pt2", "space_group": "C2/c", "share_of_atoms": 0.151, "formation_energy_eV_per_atom": -0.82, "structure_is_from": "our own calculations"}], "energy_above_that_mixture_meV_per_atom": 14}, "notes_on_the_results": {"notes": ["The relaxed crystal is itself among the listed phases, one from Alexandria.", "No lower state came from starting with parallel spins."]}, "run_times": {"relaxation_and_ground_state": ["The learned potential PET-MAD, first guess at the structure, which DFT may not use (11 atoms): 10 s on 4 vCPUs (AMD EPYC).", "Our DFT code, r²SCAN single point, 5 runs (11 atoms): from 13 s (48 k-points, spin-polarised) to 34 s (192 k-points, spin-polarised, light settings) on 4 vCPUs (Intel Xeon 6975P-C), summing to 1.9 min.", "Our DFT code, r²SCAN relaxation, 2 runs (11 atoms): 25 s (225 k-points, 5 steps) and 37 s (480 k-points, 4 steps) on 4 vCPUs.", "Our DFT code, r²SCAN single point with band energies (11 atoms, 240 k-points, bands at 193 k-points): 55 s on 4 vCPUs (Intel Xeon 6975P-C).", "Our DFT code, r²SCAN single point with density of states (11 atoms, 135 k-points, 1,080-point k-mesh for the density of states): 45 s on 4 vCPUs (Intel Xeon 6975P-C).", "Our DFT code, r²SCAN+SOC single point with density of states (11 atoms, 135 k-points, 1,080-point k-mesh for the density of states): 46 s on 16 vCPUs (AMD EPYC).", "Together these used 31 vCPU-minutes."]}}